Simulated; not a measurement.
{"formula": "SnO2", "space_group": "P4_2/mnm", "property": "pair of antisites", "of": {"defect": "O and Sn on each other's sites", "charge": 0}, "method": {"name": "r²SCAN supercell, relaxed in a fixed cell", "program": "dft", "known_error": "It wasn't checked against measurement; in seven tests a larger cell changed it by up to 0.34 eV, and may change it by more where the two atoms aren't neighbours or leave their sites."}, "notes": ["DFT relaxed at least one pair, and any others may have been relaxed only by a learned potential (PET-OMat).", "Only the neutral defect was calculated, though in a crystal with a gap a charged one may cost less.", "The values leave out spin–orbit coupling.", "The remaining notes are on the crystal's structure and ground state.", "The gap of an oxide of Zn, Cd, In or tetravalent Sn in r²SCAN is often half the real one."], "caution": "Some of these results are doubtful; see the notes after them.", "values": {"energy_to_exchange_two_nearby_atoms_eV": null}, "structure": {"cell": {"a": 4.76, "c": 3.201}, "sites": [["Sn", "2a", 0, 0, 0], ["O", "4f", 0.3059, 0.3059, 0]], "relaxed_in": "r²SCAN", "starting_structure": "a calculated one from the Materials Project"}, "ground_state": {"method": "r²SCAN", "program": "dft", "energy_above_hull_meV_per_atom": 0, "magnetic_order": "none"}, "notes_on_the_results": {"notes": ["Its energy isn't settled. No pair that was calculated stays exchanged: on relaxing, an atom goes back to its own site.", "The remaining notes are on the crystal's structure and ground state.", "The crystal's relaxation began in space group Pnnm with 6 atoms in the primitive cell, and ended within 0.03 Å of the higher symmetry of space group P4_2/mnm."]}, "run_times": {"this_property": ["The learned potential PET-OMat, relaxations of a supercell with an antisite pair, 2 runs (96 atoms): 31 s (1 defect position) and 1.8 min (2 defect positions) on 16 vCPUs.", "r²SCAN relaxation in a fixed cell, 3 runs (96 atoms, 4 k-points): from 88 s (15 steps) to 3.1 min (27 steps) on 16 vCPUs (AMD EPYC), summing to 6.8 min.", "r²SCAN single point, 6 runs (96 atoms, 4 k-points, spin-polarised): 39 to 54 s each on 16 vCPUs (AMD EPYC), summing to 4.7 min.", "r²SCAN single point, 2 runs (6 atoms): 5 s (64 k-points) and 6 s (432 k-points) on 4 vCPUs (AMD EPYC).", "Together these used 3.7 vCPU-hours.", "Its runs, timed or not, include those on the perfect crystal."]}}